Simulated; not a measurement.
{"formula": "Zr4Fe4Si7", "space_group": "I4/mmm", "property": "electric field gradients and quadrupole couplings", "method": {"name": "r²SCAN", "program": "dft", "known_error": "In our tests on 74 crystals, none a known magnet or with a U, 83 quadrupole couplings lay typically 10% from the measured ones, but small ones can be far off, and in four salts with nearly degenerate d orbitals Fe's Mössbauer splittings were mostly 1.6 to 3 times too large."}, "notes": ["The gradients are for atoms at rest. Vzz is the tensor's principal value of largest size. A coupling is the size of eQVzz/h, for the isotope's tabulated quadrupole moment Q (Stone, IAEA, INDC(NDS)-0833, 2021). A site's number counts its element's sites in the structure's order.", "The gradients are those of the magnetic state, whose order, uneven filling of the orbitals or slight distortion can give a site a gradient or an asymmetry that the structure's symmetry forbids. Where it makes a site's atoms differ, the largest is given. An NQR line leaves out the hyperfine field of that order, which would split it.", "The remaining notes are on the crystal's structure and ground state.", "r²SCAN can give a metal moments that are too large, or that the real one lacks, and can choose the wrong order."], "caution": "Some of these results are doubtful; see the notes after them.", "values": {"sites": {"Zr1": {"Vzz_1e21_V_per_m2": -2.18, "asymmetry": 0.91, "Vzz_axis": "along c", "isotope": "91Zr", "quadrupole_coupling_size_MHz": 9.26, "highest_NQR_line_MHz": 2.49}, "Zr2": {"Vzz_1e21_V_per_m2": 3.11, "asymmetry": 0.42, "Vzz_axis": "at right angles to c (towards a neighbouring Si)", "isotope": "91Zr", "quadrupole_coupling_size_MHz": 13.2, "highest_NQR_line_MHz": 3.85}, "Fe": {"Vzz_1e21_V_per_m2": 2.72, "asymmetry": 0.93}, "Si1": {"Vzz_1e21_V_per_m2": 3.54, "asymmetry": 0.0}, "Si2": {"Vzz_1e21_V_per_m2": -2.71, "asymmetry": 0.6}, "Si3": {"Vzz_1e21_V_per_m2": 5.08, "asymmetry": 0.19}, "Si4": {"Vzz_1e21_V_per_m2": -3.32, "asymmetry": 0.42}}}, "structure": {"cell": {"a": 13.122, "c": 4.996}, "sites": [["Zr", "8h", 0.3632, 0.3632, 0], ["Zr", "8i", 0.1973, 0, 0], ["Fe", "16k", 0.1478, 0.6478, 0.25], ["Si", "4e", 0, 0, 0.2489], ["Si", "8h", 0.2103, 0.2103, 0], ["Si", "8i", 0.4098, 0, 0], ["Si", "8j", 0.201, 0.5, 0]], "relaxed_in": "r²SCAN", "starting_structure": "a measured one from the Crystallography Open Database"}, "ground_state": {"method": "r²SCAN", "program": "dft", "energy_above_hull_meV_per_atom": 0, "magnetic_order": "antiferromagnetic"}, "notes_on_the_results": {"notes": ["At Fe, Si1, Si2, Si3 and Si4, a coarser mesh of k-points may change the gradient by up to a quarter, or by 0.04 × 10²¹ V/m² where it is small.", "Where the asymmetry is near 1, Vzz's sign and axis say little."]}, "run_times": {"this_property": ["r²SCAN single point with electric field gradients, 2 runs (60 atoms, spin-polarised): 85 s (80 k-points) and 2.2 min (112 k-points) on 16 vCPUs (AMD EPYC)."]}}